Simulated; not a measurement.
{"title": "On bare CaO(100), Al(CH₃)₃ converts the oxide: one Ca atom leaves with CH₃ ligands, and the rest of the reagent stays", "sort": "conversion", "process": "A model of a step in thermal atomic layer etching. Materials and reagents are varied systematically, so this pair needn't be a known or workable etch.", "surface": "bare CaO(100). The reacting atom is one of the top Ca atoms, chosen for its low coordination. It starts with 5 O as neighbours.", "notation": "Each energy is that of its equation's right side less the left, so it's negative where energy is released. What isn't in square brackets is a gas.", "series": [{"series": "On oxides, Al(CH₃)₃ converts the oxide: a metal atom leaves with CH₃ ligands, and the rest of the reagent stays", "what_changes": "the surface", "here": "bare CaO(100)"}, {"series": "On the (100) face of a rock-salt oxide, Al(CH₃)₃ converts the oxide: a metal atom leaves with CH₃ ligands, and the rest of the reagent stays", "what_changes": "the compound", "here": "CaO"}, {"series": "On bare CaO(100), a reagent converts the oxide: one Ca atom leaves with CH₃ ligands, and the rest of the reagent stays", "what_changes": "the reagent", "here": "Al(CH₃)₃"}, {"series": "On bare CaO(100), M(CH₃)₃ converts the oxide: one Ca atom leaves with CH₃ ligands, and the rest of the reagent stays", "what_changes": "the central atom M", "here": "Al"}], "method": {"slab": "The slab was cut from the crystal, at r²SCAN+rVV10's lattice, as a stoichiometric and nonpolar one whose ending the learned potential PET-MAD chose. Both its sides were relaxed in r²SCAN+rVV10 before its lowest atoms were held. For this record DFT relaxed all but the 24 held atoms of the slab's 96 (Ca₄₈O₄₈), in a periodic cell of 12.19 by 12.19 Å at 67° (1.37 nm²) that is 27.5 Å high.", "dft": "Plane-wave PAW DFT in our DFT code, with a cutoff of 570 eV (around which the plane waves fade out), the Γ point alone, Gaussian smearing of 0.02 eV and a dipole correction. Each gas is one molecule in a box, at the same cutoff. Structures were converged on r²SCAN+rVV10's own forces, to 0.03 eV/Å unless a doubt says otherwise, by our optimiser, in which a learned potential only chooses the next point. Each energy is then a single point with a search for lower electronic states, magnetic ones included. The values in HSE06-D3(BJ), rev-vdW-DF2, RPBE and ωB97M-V are such single points on r²SCAN+rVV10's structures, and not those methods' own minima or saddles. RPBE has no dispersion term, so can put a state that dispersion binds, as it does a large adsorbed molecule, far too high.", "search": "Each changed surface was searched with the potential PET-MAD-S 1.6, learned from r²SCAN without spin, with D3(BJ) added, in 432 relaxations from random starts, short hot dynamics, ligands placed anew and hops of anions. Only forms in which every ligand is whole and bonded to some metal atom or the new centre, and no other metal atom has moved by over 1.6 Å, were counted. Those counts include a deeper search, from new starts and with more moves of anions, for the surface with 1 Al in place of its Ca atom, and 1 CH₃ adsorbed. Molecules' shapes and spins were searched with the learned potential OrbMol-v2. DFT relaxed the lowest one or few of each, and its own lowest is given. A lower form may exist."}, "known_errors": ["This sort of step hasn't been checked against measurements on surfaces.", "A search with twice the effort and another seed led DFT to a form of one of the changed surfaces over 0.1 eV lower in 11 of 46 repeated cases (by up to 1.33 eV). Those repeats were made without any deeper search. On halides, slabs with 1.5 to 2.1 times the atoms changed 12 cases' energies by 0.076 eV on average (2.1% of their mean size), and by at most 0.22. VASP, on the same structures and where it found the same total moments, changed 26 cases' energies by 0.035 eV on average (1.3% of their mean size), and by at most 0.18. A finer k-mesh changed 24 cases' energies by 0.007 eV on average (0.2% of their mean size), and by at most 0.08.", "With two or more ligands on the atom, one search alone can miss a far lower form. ", "Molecules and crystals passed our check of the changes between like cases, against measured or tabulated enthalpies, which include the vibrations that these energies lack. r²SCAN+rVV10's mean errors, with their shares of the enthalpies' mean size, were 0.17 eV (5%) for 19 sublimations of halides, 0.10 eV (9%) for 13 gaseous dimers and adducts, 0.31 eV (33%) for 9 gas reactions that each exchange two to four F for Cl (half of it from InF₃ alone) and 0.33 eV (35%) for 4 reactions that form gaseous acetylacetonates. In the first two groups its values mostly lie above the enthalpies. On r²SCAN+rVV10's structures the four shares were 4, 8, 50 and 52% in HSE06-D3(BJ); 11, 10, 39 and 46% in rev-vdW-DF2; 43, 42, 41 and 53% in RPBE; 4, 5, 35 and 24% in ωB97M-V.", "Energies are electronic ones, extrapolated to no smearing, with no zero-point, thermal or entropy terms and no spin–orbit coupling. They hold for this slab and coverage, and the slab's size wasn't varied for this case.", "These are differences between minima. No barrier was calculated, nor any decomposition of the ligands, and each gas is the one written molecule, though some would condense or form larger ones.", "A conversion counts from the free reagent and the bare surface, so it includes the binding of all that stays. The merely adsorbed reagent may lie far lower, so a negative value doesn't show that the oxide is etched."], "values": [{"quantity": "energy of the conversion", "definition": "[the starting surface] + Al(CH₃)₃ → [the surface with 1 Al in place of its Ca atom, and 1 CH₃ adsorbed] + Ca(CH₃)₂", "eV": {"r²SCAN+rVV10": 2.73, "HSE06-D3(BJ)": 2.69, "rev-vdW-DF2": 2.71, "RPBE": 2.69, "ωB97M-V": 2.7}, "agreement": "The 4 methods with dispersion agree on the sign, and span 0.04 eV, or 1% of r²SCAN+rVV10's value. RPBE, without dispersion, has the same sign as r²SCAN+rVV10."}], "states": {"about": "All of these are r²SCAN+rVV10's, unless a key names another method. An atom's number is its place in the cell, and a bonded neighbour is any atom within about 1.3 times the sum of the covalent radii. A slab's gap and edges are those of the whole thin slab at its k-points, surface states and underside included, so they aren't the material's own. Where a molecule has no bound empty level, its LUMO is a state of its box. The dipole is the whole cell's, and is positive where its positive end is on top. Numbers differ from state to state. Positions are those of the reacting atom, its ligands and their bonded neighbours, or of the atoms around a vacancy, with the vacuum along +z.", "each": [{"state": "the starting surface", "formula": "Ca₄₈O₄₈", "bonded_neighbours_Å": {"Ca41": "O55 2.35, O77 2.39, O81 2.39, O76 2.39, O79 2.39"}, "bonds_that_tie_it_to_the_surface_Å": {"Ca41": [2.35, 2.39, 2.39, 2.39, 2.39]}, "bader_charges_e": {"Ca41": 1.54}, "gap_eV": {"r²SCAN+rVV10": 3.33, "HSE06-D3(BJ)": 4.01}, "band_edges_from_the_vacuum_eV": {"r²SCAN+rVV10": {"highest_filled": -4.25, "lowest_empty": -0.92}, "HSE06-D3(BJ)": {"highest_filled": -4.85, "lowest_empty": -0.83}}, "dipole_e_Å": 0.01, "positions_Å": "Ca41 8.44 5.63 13.12; O55 8.44 5.63 10.77; O76 10.78 5.16 13.09; O77 8.91 7.97 13.09; O79 7.97 3.28 13.09; O81 6.09 6.09 13.09"}, {"state": "Al(CH₃)₃", "formula": "AlC₃H₉", "bonded_neighbours_Å": {"Al1": "C2 1.95, C10 1.95, C6 1.95"}, "bader_charges_e": {"Al1": 2.35, "C10": -0.75}}, {"state": "the surface with 1 Al in place of its Ca atom, and 1 CH₃ adsorbed", "formula": "AlCa₄₇CH₃O₄₈", "other_starts_relaxed_by_dft_lie_higher_by_eV": [0.36], "bonded_neighbours_Å": {"Al96": "O78 1.85, O75 1.85, O54 1.88, C97 2.00"}, "bonds_that_tie_it_to_the_surface_Å": {"Al96": [1.85, 1.85, 1.88]}, "ligands'_bonds_to_metal_atoms_Å": ["CH₃: C97–Al96 2.00"], "bader_charges_e": {"Al96": 2.49, "C97": -0.66, "sum over the ligands": -0.83}, "gap_eV": {"r²SCAN+rVV10": 3.12, "HSE06-D3(BJ)": 3.75}, "band_edges_from_the_vacuum_eV": {"r²SCAN+rVV10": {"highest_filled": -4.46, "lowest_empty": -1.34}, "HSE06-D3(BJ)": {"highest_filled": -5.05, "lowest_empty": -1.29}}, "dipole_e_Å": -0.34, "positions_Å": "O54 8.47 5.58 11.18; O75 10.59 5.08 13.01; O78 8.11 3.42 13.00; Al96 8.74 5.15 12.99; C97 8.28 5.77 14.84; H98 7.25 5.56 15.13; H99 8.94 5.23 15.53; H100 8.46 6.84 15.01"}, {"state": "Ca(CH₃)₂", "formula": "CaC₂H₆", "bonded_neighbours_Å": {"Ca1": "C6 2.37, C2 2.37"}, "bader_charges_e": {"Ca1": 1.51, "C2": -0.58, "C6": -0.58}, "homo_lumo_gap_eV": {"r²SCAN+rVV10": 2.66, "HSE06-D3(BJ)": 3.04}, "positions_Å": "Ca1 7.91 9.30 9.11; C2 8.37 10.82 7.35; H3 7.47 11.32 6.96; H4 9.08 11.63 7.57; H5 8.79 10.28 6.50; C6 7.64 6.96 8.81; H7 8.58 6.40 8.89; H8 6.93 6.45 9.48; H9 7.27 6.76 7.79"}]}, "run_times": ["r²SCAN+rVV10 relaxation in our DFT code, with the learned potential PET-MAD choosing the steps, 3 runs (96 to 100 atoms): 33 to 81 s each on 16 vCPUs (AMD EPYC, Intel Xeon).", "r²SCAN+rVV10 single point in our DFT code, with a search for lower electronic states, 3 runs (96 to 100 atoms): 51 to 116 s each on 16 vCPUs (AMD EPYC, Intel Xeon).", "search for low forms with the learned potential PET-MAD and D3(BJ), 4 runs (97 to 100 atoms): 983 to 2,184 s each on 16 vCPUs (AMD EPYC, Intel Xeon).", "search for low forms with the learned potential PET-MAD and D3(BJ) (96 atoms): 1,881 s on 32 vCPUs (AMD EPYC).", "rev-vdW-DF2 single point in our DFT code, with a search for lower electronic states, 2 runs (96 to 100 atoms): 46 to 94 s each on 16 vCPUs (AMD EPYC).", "RPBE single point in our DFT code, with a search for lower electronic states, 2 runs (96 to 100 atoms): 28 to 38 s each on 16 vCPUs (AMD EPYC).", "HSE06-D3(BJ) single point in our DFT code, with a search for lower electronic states (96 atoms): 23 s on one H200.", "ωB97M-V single point in our DFT code, with a search for lower electronic states (96 atoms): 26 s on one H200.", "search for a molecule's low forms with the learned potential OrbMol-v2, 2 runs (9 to 13 atoms): 18 to 21 s each on 8 vCPUs (AMD EPYC).", "r²SCAN+rVV10 relaxation of a molecule in our DFT code, with the learned potential OrbMol-v2 choosing the steps, 2 runs (9 to 13 atoms): 20 to 22 s each on 16 vCPUs (AMD EPYC).", "r²SCAN+rVV10 single point of a molecule in our DFT code, with a search for lower electronic states, 2 runs (9 to 13 atoms): 50 to 51 s each on 8 vCPUs (AMD EPYC).", "rev-vdW-DF2 single point of a molecule in our DFT code, with a search for lower electronic states, 2 runs (9 to 13 atoms): 31 to 33 s each on 8 vCPUs (AMD EPYC).", "RPBE single point of a molecule in our DFT code, with a search for lower electronic states, 2 runs (9 to 13 atoms): 13 to 19 s each on 8 vCPUs (AMD EPYC).", "HSE06-D3(BJ) single point of a molecule in our DFT code, with a search for lower electronic states, 2 runs (9 to 13 atoms): 37 to 41 s each on 8 vCPUs (AMD EPYC).", "a run of our DFT code that needed more memory, 2 runs (9 to 13 atoms): 31 to 46 s each on 8 vCPUs (AMD EPYC).", "ωB97M-V single point of a molecule in our DFT code, with a search for lower electronic states, 2 runs (9 to 13 atoms): 19 to 24 s each on one H200.", "HSE06-D3(BJ) single point in our DFT code, with a search for lower electronic states (100 atoms): 833 s on 16 vCPUs (Intel Xeon).", "ωB97M-V single point in our DFT code, with a search for lower electronic states (100 atoms): 1,050 s on 16 vCPUs (Intel Xeon 6975P-C)."]}